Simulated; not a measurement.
{"property": "binding energies and charge levels of a defect pair", "host": "hexagonal La₂O₃", "formula": "La2O3", "space_group": "P-3m1", "defect": "Sr on a site of La next to an interstitial H", "symbol": "Sr_La–H_i", "method": "The defects' values and the gaps are calculated by DFT, and not measured. The main ones are the hybrid HSE06's, with PBE0's and r²SCAN's beside them where those were obtained. The program is the DFT code, a plane-wave PAW code, at 420 eV, with one mean-value k-point in each supercell. In every functional the cell is held at r²SCAN's lattice, and the host's sites and the distances between them are r²SCAN's. At each charge r²SCAN relaxed many starts in the small cell (sites, bonds made or broken, spins and random moves), and the best of those in the main cell. HSE06 then relaxed the best few at the charges that might be stable, with further starts where a carrier might settle on one atom. PBE0, whose gap is wider, relaxed HSE06's lowest states again. Charged cells have Kumagai and Oba's correction (Phys. Rev. B 89, 195205), by our own code, with the static permittivity. Band edges are the perfect crystal's in the same functional, a hybrid's from a coarse mesh plus r²SCAN's change to a fine one, and they aren't shifted to the measured gap. As a check of the size, r²SCAN's lowest structures were relaxed again in the large cell. There is no spin–orbit coupling, dispersion term or vibrational energy. Each run's spin is collinear and fixed. Open shells with no net spin were tried only on dangling bonds in a covalent crystal, or where some moments had turned over by themselves. Holes on separate anions were mostly tried only with parallel spins, so their net spin is undecided.", "known_error": "Against 60 measured levels of pairs, most of them in Si and none a deep one in an oxide, this method's HSE06 missed by 0.09 eV on average and by at most 0.42, so close levels or spins may be in the wrong order, and 14 of the 60 came out metastable or at or beyond a band's edge. Against 18 measured binding energies HSE06 missed by 0.21 eV on average and by at most 0.74, nearly always binding too strongly. Other functionals' values weren't checked against measurements. Levels in wide-gap oxides and nitrides are probably less sure, since they move with the share of exact exchange. The large cell moved about 95% of r²SCAN's levels and bindings by 0.09 eV or less, though it tends to move a layered host's further. Searching 61 defects again, with three times the random moves, found a lower state in HSE06 for 5 of them, by 0.2 to 0.5 eV, and at 7 of 183 stable charges.", "definitions": "The two parts are nearest neighbours of their kinds of site, and an interstitial lies beside its partner or on an atom beside it. A binding energy is the separate parts' energy less the pair's, so it's positive where they attract. At a fixed charge the parts share it in the cheapest way that their counted states allow, which may leave a hole (h⁺) or an electron (e⁻) to the crystal. At a given Fermi level each has its own stable charge, and electrons come and go at that level. A neutral defect is the lowest of its neutral state and its charged ones with their carriers given to the crystal, at the band's edge or self-trapped. Each charge has the lowest sites, shape and spin that were found for it, so a level may join states on unlike sites. Levels are thermodynamic. Stable charges, structures and unlabelled values are HSE06's. A level at or just beyond an edge is of a localised state, and may lie inside the real gap, above all where HSE06's is too narrow. Another functional's values are for the same charges, from its own valence band, and may lie outside its own gap. They're left out where no such state was obtained in it, or its lowest isn't counted. A state isn't counted if a carrier has over 30% of its weight spread on the far half of the atoms, so shallow, hydrogen-like levels are missing, and such a donor or acceptor shows as charged across the gap. Nor is one in which the host breaks down at an extreme charge, by joining its anions with more holes than the parts bring or by further atoms leaving their sites, though most that have a milder charge's shape do count, as do most pairs with v_O at +2. Such states weren't searched in full. A state's energy is its cell's less the perfect cell's, with its electrons exchanged at the valence band's top and no reservoir for its atoms. Its nearest atoms are in Å from its middle. An atom's moment is the spin in its share of the cell, which can be a neighbour's dangling bond's. A small v is a vacancy.", "notes_with_values_in_HSE06_unless_they_name_another_method": ["Some of these results are doubtful; see the notes after them."], "band_gap_eV": {"HSE06": 5.31, "PBE0": 6.05, "r2SCAN": 4.23}, "binding_energies": {"at_fixed_charge": [{"reaction": "Sr_La(0) + H_i(+1) → Sr_La–H_i(+1)", "binding_eV": {"HSE06": 0.38, "PBE0": 0.37}}, {"reaction": "Sr_La(-1) + H_i(+1) → Sr_La–H_i(0)", "binding_eV": {"HSE06": 0.27, "PBE0": 0.27, "r2SCAN": 0.28, "r2SCAN_in_the_large_cell": 0.28}}, {"reaction": "Sr_La(-1) + H_i(-1) → Sr_La–H_i(-2)", "binding_eV": {"HSE06": -0.08, "PBE0": -0.08, "r2SCAN": -0.09, "r2SCAN_in_the_large_cell": -0.1}}], "by_fermi_level_in_HSE06": [{"fermi_level": "the host's own trapped hole's", "reaction": "Sr_La(+1) + H_i(+1) + e⁻ → Sr_La–H_i(+1)", "doubt": "Undecided, since in HSE06 it would move by -0.4 eV with the rearranged states that aren't counted.", "binding_eV": {"HSE06": 0.25}}, {"fermi_level": "mid-gap", "reaction": "Sr_La(-1) + H_i(+1) → Sr_La–H_i(0)", "binding_eV": {"HSE06": 0.27}}, {"fermi_level": "the conduction band's bottom", "reaction": "Sr_La(-1) + H_i(-1) → Sr_La–H_i(-2)", "binding_eV": {"HSE06": -0.08}}], "between_neutral_defects_in_HSE06": {"binding_eV": {"HSE06": 4.73}, "with_their_carriers_in_the_crystal": []}}, "stable_charges_in_HSE06": [1, 0, -2], "charge_transition_levels": [{"transition": "(+1/0)", "above_valence_band_eV": {"HSE06": 0.6, "PBE0": 0.97, "r2SCAN": -0.07, "r2SCAN_in_the_large_cell": -0.05}, "below_conduction_band_in_HSE06_eV": 4.7}, {"transition": "(0/-2)", "above_valence_band_eV": {"HSE06": 3.51, "PBE0": 3.9, "r2SCAN": 2.73, "r2SCAN_in_the_large_cell": 2.74}, "below_conduction_band_in_HSE06_eV": 1.79}], "levels_of_metastable_charges_between": [{"transition": "(0/-1)", "above_valence_band_eV": {"HSE06": 5.2, "r2SCAN": 4.19}, "below_conduction_band_in_HSE06_eV": 0.1}, {"transition": "(-1/-2)", "above_valence_band_eV": {"HSE06": 1.83, "r2SCAN": 1.28}, "below_conduction_band_in_HSE06_eV": 3.48}], "parts_alone": {"Sr_La": {"stable_charges_in_HSE06": [1, 0, -1], "charge_transition_levels": [{"transition": "(+1/0)", "above_valence_band_eV": {"HSE06": 0.41, "PBE0": 0.78}, "below_conduction_band_in_HSE06_eV": 4.9}, {"transition": "(0/-1)", "above_valence_band_eV": {"HSE06": 0.49, "PBE0": 0.87}, "below_conduction_band_in_HSE06_eV": 4.81}]}, "H_i": {"stable_charges_in_HSE06": [1, -1], "charge_transition_levels": [{"transition": "(+1/-1)", "above_valence_band_eV": {"HSE06": 3.34, "PBE0": 3.72, "r2SCAN": 2.55, "r2SCAN_in_the_large_cell": 2.55}, "below_conduction_band_in_HSE06_eV": 1.97}], "levels_of_metastable_charges_between": [{"transition": "(+1/0)", "above_valence_band_eV": {"HSE06": 4.95, "r2SCAN": 3.93}, "below_conduction_band_in_HSE06_eV": 0.35}, {"transition": "(0/-1)", "above_valence_band_eV": {"HSE06": 1.73, "r2SCAN": 1.16}, "below_conduction_band_in_HSE06_eV": 3.58}]}}, "states": [{"method": "HSE06", "charge": 1, "stable_for_fermi_levels_eV": [0.0, 0.6], "net_spin_μB": 1, "structure": "One O lies between the sites, with 1 H at 1.73 Å, 1 Sr at 2.42 Å, 3 La at 2.46 to 2.60 Å and 3 O at 2.49 to 2.93 Å. One H lies between the sites, with 1 O at 0.98 Å. One Sr lies on a 7-fold site of La, with 7 O at 2.35 to 3.08 Å and 1 H at 2.46 Å. A 4-fold site of O is empty, 1.14 Å from the O, 2.47 Å from the H and 2.58 Å from the Sr. Its largest moments, in μB, are 0.72 on O and 0.25 on O.", "energy_eV": {"HSE06": 2693.231}, "of_which_Kumagai_Oba_correction_eV": 0.016, "nearest_atoms": ["O -0.31 0.75 -0.25", "H 1.07 -0.04 -0.90", "Sr -0.41 -1.61 0.27", "O 1.86 -0.36 -1.39", "O -2.44 -2.59 0.92", "O 1.70 -2.55 0.92", "La -2.34 2.09 0.16", "O -0.37 -1.31 2.73", "La 1.67 2.18 0.18", "O -2.34 -0.23 -1.31", "La -0.38 0.95 -2.84", "La -0.35 0.87 3.55", "O -2.17 1.96 2.53", "O -0.36 -3.72 -1.36", "O 1.47 1.99 2.54", "O -0.33 3.47 -1.34", "La 3.64 -1.41 0.27", "O -0.33 -1.34 -3.42", "O 3.53 0.90 0.86", "La 1.63 -2.56 -2.83", "O 1.61 2.04 -3.43", "La 3.63 0.91 -2.85", "La -2.34 -2.52 3.32", "La -2.27 -2.57 -2.81", "La -2.35 -4.82 0.25", "La 1.62 -2.49 3.30"], "next_state_found": {"method": "HSE06", "higher_by_eV": {"HSE06": 0.22}, "net_spin_μB": 1, "structure": "One H lies between the sites, with 1 O at 0.97 Å. One Sr lies on a 7-fold site of La, with 7 O at 2.35 to 2.99 Å and 1 H at 2.37 Å. Those two atoms are 2.37 Å apart. Its largest moments, in μB, are 0.86 on O."}}, {"method": "HSE06", "charge": 0, "stable_for_fermi_levels_eV": [0.6, 3.51], "net_spin_μB": 0, "structure": "One H lies between the sites, with 1 O at 0.97 Å. One Sr lies on a 7-fold site of La, with 7 O at 2.34 to 2.98 Å and 1 H at 2.37 Å. Those two atoms are 2.37 Å apart.", "energy_eV": {"HSE06": 2693.832}, "of_which_Kumagai_Oba_correction_eV": 0, "nearest_atoms": ["H 0.80 0.76 -0.42", "Sr -0.80 -0.76 0.42", "O 1.34 0.53 -1.19", "O -0.51 1.63 0.86", "O -2.79 -1.82 1.07", "O 1.34 -1.74 1.04", "La 1.35 3.00 0.42", "O -0.72 -0.64 2.92", "O -0.67 -2.96 -1.19", "O -2.75 0.58 -1.21", "La -0.74 1.69 -2.68", "O 3.23 1.68 1.01", "La 3.30 -0.63 0.42", "La 1.27 -1.80 -2.67", "O -0.67 -0.59 -3.27", "La 3.28 1.71 -2.69", "O 1.27 2.81 -3.30", "O -0.64 4.02 -1.13", "La -2.66 -1.74 -2.65", "La -2.70 -1.76 3.47", "La -2.67 -4.04 0.39", "La 1.29 -1.73 3.44"], "next_state_found": {"method": "HSE06", "higher_by_eV": {"HSE06": 0.03}, "net_spin_μB": 0, "structure": "One Sr lies on a 7-fold site of La, with 7 O at 2.39 to 2.94 Å and 1 H at 2.81 Å. One H lies between the sites, with 1 O at 0.97 Å. Those two atoms are 2.81 Å apart."}}, {"method": "HSE06", "charge": -1, "stable_for_fermi_levels_eV": null, "net_spin_μB": 1, "structure": "One H lies between the sites, with 6 O at 2.46 to 2.53 Å, 5 La at 2.70 to 2.79 Å and 1 Sr at 2.71 Å. One Sr lies on a 7-fold site of La, with 7 O at 2.44 to 2.87 Å and 1 H at 2.71 Å. Those two atoms are 2.71 Å apart. Its largest moments, in μB, are 0.65 on H.", "energy_eV": {"HSE06": 2699.034}, "of_which_Kumagai_Oba_correction_eV": 0.103}, {"method": "HSE06", "charge": -2, "stable_for_fermi_levels_eV": [3.51, 5.31], "net_spin_μB": 0, "structure": "One Sr lies on a 7-fold site of La, with 7 O at 2.44 to 2.95 Å and 1 H at 2.77 Å. One H lies between the sites, with 6 O at 2.52 to 2.63 Å, 5 La at 2.56 to 2.72 Å and 1 Sr at 2.77 Å. Those two atoms are 2.77 Å apart.", "energy_eV": {"HSE06": 2700.86}, "of_which_Kumagai_Oba_correction_eV": 0.293, "nearest_atoms": ["Sr -0.97 0.56 0.81", "H 0.97 -0.56 -0.81", "O -1.09 -1.81 0.24", "O 1.02 1.84 0.25", "O -3.04 1.76 0.20", "O 3.04 0.64 -1.62", "O 0.97 -2.95 -1.63", "La -0.93 -1.64 -2.13", "La 0.96 1.63 -2.13", "La 2.85 -1.65 -2.17", "O -1.12 0.65 -1.77", "O 3.02 -1.75 0.24", "La 2.86 0.54 0.80", "La 0.96 -2.76 0.80", "O 1.05 -0.63 2.40", "O -3.11 -0.60 2.44", "O 1.01 -0.58 -3.74", "O -1.03 3.01 2.45", "O -1.01 0.60 4.48", "La -1.02 -1.69 3.86", "La 0.96 1.75 3.86"], "next_state_found": {"method": "HSE06", "higher_by_eV": {"HSE06": 0.03}, "net_spin_μB": 0, "structure": "One Sr lies on a 7-fold site of La, with 7 O at 2.36 to 2.88 Å. One H lies between the sites, with 6 O at 2.52 to 2.56 Å and 6 La at 2.61 to 2.69 Å. Those two atoms are 4.91 Å apart."}}], "search": {"charges_tried": [-6, -5, -4, -3, -2, -1, 0, 1, 2], "r2SCAN_relaxations_in_the_small_cell": 482, "r2SCAN_relaxations_in_the_main_cell": 42, "HSE06_relaxations": 22}, "host_crystal": {"lattice": "relaxed in r²SCAN", "primitive_cell_Å": ["3.9357 0.0000 0.0000", "-1.9679 3.4085 0.0000", "0.0000 0.0000 6.1240"], "atoms_Å": ["La 0.0000 2.2723 1.5072", "La 1.9679 1.1362 4.6168", "O 0.0000 0.0000 0.0000", "O 0.0000 2.2723 3.9570", "O 1.9679 1.1362 2.1670"], "static_permittivity_in_r2SCAN_xx_yy_zz": [25.8, 25.8, 26.6], "supercells": {"small": {"atoms": 70, "nearest_image_Å": 10.4}, "main": {"atoms": 120, "nearest_image_Å": 13.6, "matrix": [[2, 4, 0], [2, -2, 0], [-1, -2, -2]], "k_point": [0.397, -0.188, -0.208]}, "large": {"atoms": 240, "nearest_image_Å": 17}}}, "notes_on_the_results": {"notes_with_values_in_HSE06_unless_they_name_another_method": ["Sr_La–H_i(+1) has more of the host's atoms off their sites than at 0, so its further carriers may be held by the rearranged host as much as by the defect.", "As the cell gives it, Sr_La–H_i would also take the charge -3 within 0.5 eV of the conduction band. That isn't counted, as those electrons may be the host's own, and so may those of any level as near to that band.", "Sr_La–H_i(+2) has a state in which atoms of the host have joined or left their sites to take the further holes, which isn't counted. It would lie under the less positive charges for a Fermi level below 0.90 eV.", "As the cell gives it, Sr_La would also take the charge -2 within 0.5 eV of the conduction band. That isn't counted, as those electrons may be the host's own, and so may those of any level as near to that band.", "Sr_La(-4) has a state in which atoms of the host have left their sites to take the further electrons, which isn't counted. It would lie under the more positive charges for a Fermi level above 5.25 eV.", "Sr_La(+1) has a state in which atoms of the host have joined or left their sites to take the further holes, which isn't counted. It would lie under the less positive charges for a Fermi level below 1.02 eV. The state that is given lies 1.15 eV above it.", "Sr_La(+2) has a state in which atoms of the host have joined or left their sites to take the further holes, which isn't counted. It would lie under the less positive charges for a Fermi level below 0.83 eV.", "As the cell gives it, H_i would also take the charge -3 within 0.5 eV of the conduction band. That isn't counted, as those electrons may be the host's own, and so may those of any level as near to that band.", "H_i(-5) has a state in which atoms of the host have left their sites to take the further electrons, which isn't counted. It would lie under the more positive charges for a Fermi level above 5.16 eV.", "H_i(-4) has a state in which atoms of the host have left their sites to take the further electrons, which isn't counted. It would lie under the more positive charges for a Fermi level above 5.14 eV.", "In HSE06 the host traps a hole by itself, 0.28 eV from the band's edge, so a further one that a defect holds no more than 0.05 eV deeper isn't counted."]}, "run_times": ["search of many r²SCAN relaxations, four at a time, in the small cell, 12 runs (70 to 71 atoms): 1,118 to 2,769 s each on 16 vCPUs (AMD EPYC, Intel Xeon).", "r²SCAN relaxation, in the main cell, 43 runs: 55 to 492 s each on 8 vCPUs (AMD EPYC, Intel Xeon).", "HSE06 band edges, in the primitive cell (5 atoms): 10 s on 32 vCPUs (AMD EPYC).", "r²SCAN band edges, in the primitive cell, 2 runs (5 atoms): 4 to 11 s each on 32 vCPUs (AMD EPYC).", "HSE06 relaxation, in the main cell, 23 runs: 6 to 38 s each on one H100.", "r²SCAN relaxation, in the large cell, 6 runs: 5 to 12 s each on one H100.", "PBE0 relaxation, in the main cell, 6 runs: 6 to 9 s each on one H100.", "PBE0 band edges, in the primitive cell (5 atoms): 8 s on 32 vCPUs (AMD EPYC)."]}